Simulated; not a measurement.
{"formula": "Zr2AsP", "space_group": "R3m", "property": "Bader charges", "method": {"name": "r²SCAN, with Bader's analysis of the density", "program": "our DFT code", "known_error": "In our tests on over 100 crystals, our DFT code's and VASP's mean charges of an element differed by 0.01 e in the median, and by about 0.3 e at most, in perchlorates, where our DFT code's match a calculation with all the electrons."}, "notes": ["Sites are numbered by element in the order of the structure's list, and are given only where an element's atoms differ by 0.05 e or more.", "A Bader charge is not an oxidation state: in a salt it's usually smaller, and in an alloy it also counts how the atoms share the space.", "Our own script averages the atoms' charges, and gives any maximum of the density on a bond between two like atoms of a non-metal or metalloid to those atoms.", "Electrons between the atoms, as in an electride, count as an atom's unless the density has a maximum there."], "caution": "The crystal's structure or ground state is in some doubt; see the notes after the results.", "values": {"mean_charges_e": {"Zr": 1.66, "As": -1.46, "P": -1.85}, "charges_of_unlike_sites_e": {"Zr1": 1.72, "Zr2": 1.59}, "mean_basin_volumes_Å3": {"Zr": 14.4, "As": 26.0, "P": 23.1}}, "structure": {"cell": {"a": 3.725, "c": 19.439}, "sites": [["Zr", "3a", 0, 0, 0], ["Zr", "3a", 0, 0, 0.1835], ["As", "3a", 0, 0, 0.4239], ["P", "3a", 0, 0, 0.5925]], "relaxed_in": "r²SCAN", "starting_structure": "a calculated one from the Alexandria database"}, "ground_state": {"method": "r²SCAN", "program": "our DFT code", "energy_above_hull_meV_per_atom": 48, "magnetic_order": "none"}, "notes_on_the_results": {"notes": ["The remaining notes are on the crystal's structure and ground state.", "The crystal lies 48 meV per atom above another structure of this formula, one built by analogy with a form of Zr₂SbP, in space group P6_3/mmc."]}, "run_times": {"this_property": ["Our DFT code, r²SCAN single point with Bader charges (4 atoms, 2,916 k-points): 50 s on 4 vCPUs (Intel Xeon)."]}}